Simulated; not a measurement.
{"formula": "Cd4TeSeS2", "space_group": "I-42m", "property": "point defect", "of": {"defect": "F on S's site"}, "method": {"name": "r²SCAN+rVV10 supercell at one k-point, searched from several starting structures in PBEsol, corrected for its size, and set against HSE06's band edges", "program": "VASP 6.6.1, with our DFT code for the band edges and the permittivity, and pydefect 0.10.1 for the correction", "known_error": "Twenty donors' levels were 0.15 eV from measured ones on average, but the seven deeper than 0.1 eV were 0.4 off and the worst 1.4; formation energies were 0.5 eV off for Schottky and Frenkel pairs, nearly all in halides, and a like calculation of neutral oxygen vacancies was 0.8 eV off."}, "notes": ["Charges from +1 to −1 were calculated, in a supercell of 48 atoms whose images lie 11.4 Å apart. There, at one mean-value k-point, away from Γ, VASP relaxed eleven defect structures with PBEsol, and then, with r²SCAN+rVV10, the best at each charge that the defect held. A relaxation stops, often at its first step in the second functional, once it is predicted to gain under 4 meV more in the first or 8 meV in the second, and that gain is counted. One that runs out of steps may have up to 50 meV left. The size correction (after Kumagai and Oba) uses a static permittivity of 9.8.", "The remaining notes are on the crystal's structure and ground state.", "Without spin–orbit coupling, a narrow gap in r²SCAN+rVV10 of a compound of Sb, Te, Hg or Tl can be too wide as well as too narrow.", "With spin–orbit coupling a gap in r²SCAN+rVV10 is usually too narrow, so it needn't be nearer the real one than the gap without."], "caution": "Some of these results are doubtful; see the notes after them.", "values": {"host_band_gap_eV": 1.59, "stable_charges": [1, -1], "further_charges_may_be_stable": true, "transition_levels": [{"charges": "+1/-1", "above_valence_band_eV": 1.49, "below_conduction_band_eV": 0.1}], "formation_energy_with_fermi_level_at_valence_band_top_eV": {"+1": -0.18, "-1": 2.8}, "formation_energy_with_fermi_level_in_mid_gap_eV": 0.62, "growth_for_these_energies": {"favours_the_defect": "most", "chemical_potentials_from_elements_at_0_K_eV": {"F": -3.79, "S": -1.57}, "in_equilibrium_with": ["the phases into which the crystal would decompose, in its place", "elemental Cd", "solid CdS from the Materials Project", "solid CdF₂ from the Materials Project"]}}, "structure": {"cell": {"a": 6.09, "c": 12.104}, "sites": [["Cd", "8i", 0.2392, 0.2392, 0.3644], ["Te", "2a", 0, 0, 0], ["Se", "2b", 0, 0, 0.5], ["S", "4d", 0, 0.5, 0.25]], "relaxed_in": "r²SCAN+rVV10", "starting_structure": "a calculated one from the Alexandria database"}, "ground_state": {"method": "r²SCAN+rVV10", "program": "our DFT code", "energy_above_hull_meV_per_atom": 24, "magnetic_order": "none"}, "notes_on_the_results": {"notes": ["Aligned by the mean electrostatic potential, HSE06's valence-band top lies 0.28 eV below r²SCAN+rVV10's, and its conduction-band bottom 0.23 eV above r²SCAN+rVV10's, whose gap is 1.08 eV with the supercell's settings. These values leave out spin–orbit coupling, which narrows the ground state's gap by 0.14 eV. Unless it is said below, a deep level stays put while those edges move, so its depth changes by that edge's shift.", "The level (+1/−1) takes more than one electron at once, but there the charge 0 lies 0.09 eV higher by a hydrogen-like estimate, so near that a negative U isn't shown.", "At a charge of +1, it has 3 Cd at 2.31 to 2.43 Å, where S had 4 Cd at 2.56 Å (of which 1 Cd is now 4.01 Å away), and lies 0.6 Å off the site, and one Cd atom has moved 0.8 Å away from the defect's site. At a charge of −1, it has 3 Cd at 2.23 to 2.65 Å, where S had 4 Cd at 2.56 Å (of which 1 Cd is now 3.25 Å away), and lies 1.2 Å off the site, and one Cd atom has moved 0.8 Å towards the defect's site.", "These energies put the crystal 24 meV per atom above its competing phases of other formulas, which is within the functional's error, so it is taken as level with them, which narrows the chemical potentials' range or fixes them.", "F₂ is taken as no richer than at 1000 K and 1 bar, and all else is at 0 K. With the Fermi level less than 0.18 eV above the valence-band top its energy is below zero, so it would form until it had pushed the Fermi level back.", "The level (+1/−1) lies so near the conduction-band bottom that the charge −1 may not be stable. Only the nearest neighbours are listed, so longer bonds may be left out."]}, "run_times": {"this_property": ["Our DFT code, r²SCAN single point, 2 runs (8 atoms): 6 s (75 k-points) and 24 s (200 k-points) on 4 vCPUs.", "Our DFT code, r²SCAN single point with band energies, 3 runs (8 atoms, 75 k-points): from 10 s (bands at 4 k-points) to 15 s (bands at 3 k-points) on 4 vCPUs (Intel Xeon), summing to 36 s.", "Our DFT code, HSE06 single point (8 atoms, 75 k-points): 44 s on 16 vCPUs (AMD EPYC).", "Our DFT code, r²SCAN DFPT Γ-point phonons, permittivity and Born charges with their ground state (8 atoms, 5×5×5 k-mesh, 8×8×8 k-mesh for the density and further k-points of its own for the field's response): 2.3 min on 16 vCPUs (AMD EPYC).", "pydefect, finite-size charge corrections, 9 runs: 2 to 4 s each on 4 vCPUs (AMD EPYC), summing to 26 s.", "Its runs, timed or not, include those on the perfect crystal, and any on an element, but not those behind its hull of competing phases."]}}